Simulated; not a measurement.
{"formula": "Zn2SnO4", "space_group": "Imma", "property": "dielectric response", "method": {"name": "r²SCAN perturbation theory, at 0 K", "program": "dft", "known_error": "In our tests against measurements, in r²SCAN, electronic permittivities of main-group and closed-shell compounds were typically 4% too high (65 crystals), and static ones under 20 were 4% off (85, mostly measured at room temperature)."}, "notes": ["The indices and the reflectance, at normal incidence, hold well below the gap and above the vibrations, and the polarisability is by Clausius and Mossotti's relation. A single permittivity is a mean over directions, and the single index and the reflectance follow from the mean electronic permittivity. The principal indices are listed lowest first, and the birefringence is their spread.", "Tensors have x along a and y in the plane of a and b, and a Born tensor is that of the atom at its site's listed position, with a row for each direction of the field. An element's sites are numbered in the structure's order.", "The listed frequencies are harmonic, at Γ and transverse, with each degenerate set given once. Stability away from Γ wasn't calculated.", "The values leave out spin–orbit coupling.", "The remaining notes are on the crystal's structure and ground state.", "The gap of an oxide of Zn, Cd, In or tetravalent Sn in r²SCAN is often half the real one."], "caution": "The crystal's structure or ground state is in some doubt; see the notes after the results.", "structure": {"cell": {"a": 5.996, "b": 6.236, "c": 8.672}, "sites": [["Zn", "4c", 0.25, 0.25, 0.25], ["Zn", "4e", 0, 0.25, 0.641], ["Sn", "4a", 0, 0, 0], ["O", "8h", 0, 0.0168, 0.2348], ["O", "8i", 0.2332, 0.25, 0.0008]], "relaxed_in": "r²SCAN", "starting_structure": "a calculated one from the Materials Project"}, "values": {"static_permittivity": 10.9, "electronic_permittivity": 4.08, "ionic_permittivity": 6.8, "refractive_index": 2.02, "principal_refractive_indices": [1.983, 2.022, 2.051], "birefringence": 0.068, "reflectance_below_the_gap": 0.114, "electronic_polarisability_Å3_per_formula_unit": 9.8, "static_permittivity_tensor": [[11.2, 0, 0], [0, 10.7, 0], [0, 0, 10.7]], "electronic_permittivity_tensor": [[3.93, 0, 0], [0, 4.21, 0], [0, 0, 4.09]], "born_charges_e": [{"site": "Zn1", "mean": 2.24, "tensor": [[2.32, 0, 0.4], [0, 2.24, 0], [0.48, 0, 2.18]]}, {"site": "Zn2", "mean": 2.32, "tensor": [[2.43, 0, 0], [0, 2.21, 0], [0, 0, 2.34]]}, {"site": "Sn", "mean": 3.78, "tensor": [[3.18, 0, 0], [0, 4.41, 0.17], [0, 0.16, 3.75]]}, {"site": "O1", "mean": -2.04, "tensor": [[-1.73, 0, 0], [0, -2.23, 0.22], [0, 0.18, -2.15]]}, {"site": "O2", "mean": -2.14, "tensor": [[-2.23, 0, 0.26], [0, -2.2, 0], [0.29, 0, -1.99]]}], "infrared_active_frequencies_cm-1": [77, 105, 151, 155, 155, 163, 251, 273, 277, 317, 319, 354, 371, 375, 465, 478, 500, 554, 566, 633], "permittivity_that_each_adds": [0.0, 0.0, 0.01, 0.43, 0.19, 0.08, 0.57, 0.55, 0.04, 0.31, 0.89, 0.1, 0.83, 1.98, 0.11, 0.01, 0.43, 0.23, 0.02, 0.03], "other_optical_frequencies_cm-1": [100, 162, 163, 168, 179, 254, 275, 308, 353, 386, 406, 439, 442, 481, 504, 517, 539, 607, 648], "highest_polar_longitudinal_frequency_cm-1": 667}, "measured": ["Measured on Zn2SnO4 (Fd-3m): electronic permittivity 4.06 (film, optical reflectance).", "Measured on Zn2SnO4 (Fd-3m): electronic permittivity 4.13 (film, optical reflectance).", "Measured on Zn2SnO4 (inverse spinel, Fd-3m): highest zone-centre phonon 667 cm⁻¹ (ceramic, 300 K, Raman spectroscopy).", "Measured on Zn2SnO4 (Fd-3m): refractive index 2."], "ground_state": {"method": "r²SCAN", "program": "dft", "energy_above_hull_meV_per_atom": 19, "magnetic_order": "none"}, "notes_on_the_results": {"notes": ["Of the 6.80 that the ions add to the mean permittivity, 1.98 comes from the vibration at 375 cm⁻¹ (kinetic energy 79% O and 12% Sn), 0.89 from that at 319 cm⁻¹ (83% O and 10% Zn) and 0.83 from that at 371 cm⁻¹ (58% O and 35% Sn). The lowest vibration that adds 0.1 or more is at 155 cm⁻¹ (90% Zn), and adds 0.43. The polar vibrations' mean frequency, weighted by what each adds and taken over inverse squares, is 289 cm⁻¹.", "The lowest optical vibration's kinetic energy is 81% Zn and 16% Sn, and the highest one's 100% O.", "The structure's symmetry forbids piezoelectricity.", "The remaining notes are on the crystal's structure and ground state.", "Learned potentials relaxed some other structures of this formula and put them higher, and DFT didn't calculate them, so one may still be lower."]}, "run_times": {"this_property": ["r²SCAN DFPT Γ-point phonons, permittivity and Born charges with their ground state (14 atoms, 5×5×5 k-mesh, 5×5×5 k-mesh for the density and further k-points of its own for the field's response): 59 s on 16 vCPUs (AMD EPYC)."]}}